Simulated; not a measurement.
{"formula": "Ca3Al5", "space_group": "P6_3/mmc", "property": "relaxed structure and formation energy", "method": {"name": "r²SCAN", "program": "dft", "known_error": "On alloys and other crystals with few anions or none in our tests, it missed measured formation enthalpies by 0.05 eV per atom and volumes by 1.5% on average. Its competing phases and elements may have used any of our builds. Put on one zero, their energies agreed within 0.13 meV per atom in nine of ten, but about one magnetic run in fifty ended in another state."}, "notes": ["A learned potential took the relaxation's first steps, and DFT finished it. No distortion of lower symmetry was looked for, except any that an order of spins or orbitals brings, so the crystal may be unstable against one.", "The hull is built from a list of measured and predicted phases of these elements, in the same method. Most of those were relaxed by a learned potential and then loosely by DFT, which in a few left the potential's cell as it was.", "The states at the Fermi level are averaged over about 0.1 eV.", "A label such as Ca1 counts that element's sites, in the structure's order.", "The formation energy is relative to fcc Ca and fcc Al."], "structure": {"cell": {"a": 5.577, "c": 13.904}, "sites": [["Ca", "2a", 0, 0, 0], ["Ca", "4f", "1/3", "2/3", 0.1274], ["Al", "4f", "1/3", "2/3", 0.5955], ["Al", "6h", 0.8371, 0.6742, 0.25]], "relaxed_in": "r²SCAN", "before_relaxation": {"source": "a guess, made by putting other elements into another crystal's structure, and relaxing or resizing it with learned potentials", "space_group": "P6_3/mmc", "cell": {"a": 5.561, "c": 13.97}, "sites": [["Ca", "2a", 0, 0, 0], ["Ca", "4f", "1/3", "2/3", 0.1248], ["Al", "4f", "1/3", "2/3", 0.5942], ["Al", "6h", 0.8366, 0.6732, 0.25]]}}, "values": {"formation_energy_eV_per_atom": -0.32, "energy_above_hull_meV_per_atom": 25, "cohesive_energy_eV_per_atom": 3.35, "band_gap_eV": 0.0, "states_at_fermi_level_per_eV_per_atom": 0.31, "unenhanced_sommerfeld_coefficient_mJ_per_K2_per_mol_of_atoms": 0.74, "density_g_per_cm3": 2.26, "volume_Å3_per_atom": 23.4, "magnetic_order": "none", "dimensions_of_bonding": 3, "is_polar": false, "nearest_neighbours_Å": {"Al–Al": 2.71, "Ca–Al": 3.1}, "neighbours": {"Ca1": "12 Al (6 at 3.48 and 6 at 3.82 Å) and 6 Ca at 3.68 Å", "Ca2": "10 Al (1 at 3.10, 3 at 3.25 and 6 at 3.27 Å) and 4 Ca (1 at 3.41 and 3 at 3.68 Å)", "Al1": "3 Al at 2.71 Å and 7 Ca (1 at 3.10, 3 at 3.25 and 3 at 3.48 Å)", "Al2": "6 Al (2 at 2.71, 2 at 2.73 and 2 at 2.85 Å) and 6 Ca (4 at 3.27 and 2 at 3.82 Å) [icosahedron]"}, "lowest_mixture_of_other_formulas": [{"formula": "CaAl2", "space_group": "Fd-3m", "share_of_atoms": 0.625, "formation_energy_eV_per_atom": -0.363, "structure_is_from": "the Materials Project"}, {"formula": "Ca4Al5", "space_group": "P6_3/mmc", "share_of_atoms": 0.375, "formation_energy_eV_per_atom": -0.315, "structure_is_by_analogy": true}], "energy_above_that_mixture_meV_per_atom": 25}, "notes_on_the_results": {"notes": ["Another structure of this formula, one built by analogy with a form of Ca₃Ga₅, in space group Cmcm, is level with the crystal, and its volume is about 2% larger.", "The relaxed crystal is itself among the listed phases, one built by analogy with a form of Ba₃Al₅.", "No moments survive from a start with parallel spins."]}, "run_times": {"relaxation_and_ground_state": ["The learned potential PET-MAD, first guess at the structure, which DFT may not use (16 atoms): 11 s on 4 vCPUs (AMD EPYC).", "r²SCAN single point, 4 runs (16 atoms): from 7 s (147 k-points, light settings) to 39 s (324 k-points) on 4 vCPUs (Intel Xeon), summing to 96 s.", "r²SCAN relaxation, 2 runs (16 atoms): 5 s (147 k-points, 5 steps) and 10 s (324 k-points, 4 steps) on 16 vCPUs (AMD EPYC).", "r²SCAN single point with band energies (16 atoms, 147 k-points, bands at 71 k-points): 6 s on 16 vCPUs (AMD EPYC).", "Together these used 13 vCPU-minutes."]}}